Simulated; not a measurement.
{"material": "amorphous SiO₂/largely crystalline HfO₂ with an oxide layer of 75% Sc and 25% Bi", "family": "dipole layers between amorphous silica and largely crystalline hafnia", "design": {"dopant": "Bi", "codopant": "Sc", "share": 75}, "added_cations_1e14_per_cm2": {"Bi": 1.81, "Sc": 5.44}, "method": "Learned potentials made this structure. NEP89 quenched the two films, and PET-MAD relaxed them, and then, with every mass set to 25 u, melted the middle of the stack at 5000 K, held it at 3200 K for 4.5 ps, cooled it to 1400 K in 9 ps and then to 100 K, and relaxed it. r²SCAN at 500 eV (PAW, Γ point, dipole correction) then relaxed it for up to 12 steps, towards 0.12 eV/Å. Atoms tagged 0 stayed where the potentials put them, and those tagged 2 moved as one body. The undoped stacks' and crystalline oxides' values were calculated beforehand in the DFT code, with the same PAW files. A threshold shift is the vacuum step of a blank, which is the same stack with a layer of HfO₂, less this stack's.", "check_against_measurements": "This method missed its check: for six elements, differences between mean shifts were 0.32 V off, where 0.25 was allowed and predicting no change gives 0.44. That supports a large change's direction, and not its size. The other quantities are unchecked. No measured shift was compared for Bi. Measured with Sc alone, in other stacks: −0.05 V for a whole film of its oxide, with fixed charge taken out (Adachi et al., ECS Transactions 11(4), 157, 2007).", "limits": "There is no silicon channel, gate metal or fixed charge, and the layer was put at the interface by hand. The potentials have no explicit long-range electrostatics. PET-MAD's energies favour large dipoles more than r²SCAN's do, so it probably exaggerates differences between layers. The slab's free faces can set its gap. The melt's height is fixed by an assumed volume for each oxide, which the added thickness mostly repeats.", "note": "This is one small glass. Its step scatters from glass to glass by 0.6 to 1.2 V, depending on the layer, so only the mean of many is a prediction. A state's shares are as the DFT code divides it among the atoms, and another division would give other shares.", "zero_of_the_shifts": "The blank only adds HfO₂ to HfO₂, which should shift nothing, yet its vacuum step lies 0.26 ± 0.05 V from that of the stack with no layer, for an unknown cause. So the zero of these shifts is unsure by about that much, and those from the blank were mostly more negative than the measured ones.", "threshold_shift_of_all_cells_V": {"mean": -0.292, "standard_error": 0.066, "cells": 126, "mean_from_the_stack_with_no_layer": -0.022}, "r2SCAN": {"vacuum_step_hafnia_less_silica_eV": -1.405, "slab_gap_eV": 3.654, "highest_filled_state_shares": {"O": 0.95, "Si": 0.02, "Hf": 0.0, "Sc": 0.03, "Bi": 0.0}, "lowest_empty_state_shares": {"O": 0.41, "Si": 0.0, "Hf": 0.11, "Sc": 0.09, "Bi": 0.39}, "threshold_shift_V": 0.351, "largest_force_left_eV_per_angstrom": 0.077, "dopants": {"Bi": {"effective_coordination_number": 4.51, "oxygen_bond_angstrom": 2.262, "share_of_its_oxygens_on_Si": 0.2, "share_of_its_oxygens_on_Hf": 1.0}, "Sc": {"effective_coordination_number": 5.16, "oxygen_bond_angstrom": 2.092, "share_of_its_oxygens_on_Si": 0.36, "share_of_its_oxygens_on_Hf": 0.75}}, "Si_O_Si_bridges": 42, "oxygens_on_one_Si": 12, "O_O_bonds": 0}, "structure_from_the_learned_potentials": {"cell_angstrom": [10.5, 10.5, 29.0], "elements": "O Si O O O Si Si Si Si O O Si O O Si O O Si O O O Si O O O O O Si Si Si O O O O O Si O Si O Si O O O Si Si O O O Si Si O O Si O Si O O O O O O Si O O Si O O O O O O Si Hf O O Hf O Hf O Hf O O Hf O Hf O O O O O Hf Hf Hf O O Hf O O O Hf O Hf O Hf O O O O Hf Hf Hf Hf O Hf O O O Hf O O O O O Hf O Hf O O O O Hf O O O O Hf O O O O O Hf O O O Sc O O Sc O Bi O O Sc O O O O Sc Bi O Sc O Sc", "tags": "00010110100001111010110111100011010001011100000110011110100001100101011122221121112222111111222122112222111122111222211221212211111221112122221111111111111111111111", "positions_angstrom": [[9.705, 2.914, 5.324], [5.353, 4.503, 6.735], [2.316, 9.972, 5.849], [6.196, 3.481, 10.556], [0.91, 6.389, 7.664], [8.964, 6.14, 12.283], [4.665, 1.17, 13.577], [0.956, 6.766, 6.065], [3.113, 5.914, 13.898], [6.154, 0.969, 7.93], [7.594, 1.298, 5.762], [10.492, 2.656, 8.474], [0.578, 3.699, 7.379], [7.457, 8.654, 10.039], [4.808, 2.678, 10.872], [1.614, 7.415, 9.99], [2.196, 9.98, 10.139], [9.18, 1.547, 6.101], [5.369, 10.119, 10.1], [6.654, 5.392, 6.355], [1.26, 3.365, 11.67], [2.349, 8.54, 10.92], [1.204, 1.643, 8.852], [9.068, 10.168, 13.005], [6.342, 9.171, 12.441], [4.913, 1.579, 12.048], [8.717, 2.847, 15.112], [7.882, 5.614, 7.361], [3.874, 9.891, 6.385], [2.011, 6.292, 8.85], [10.033, 7.059, 13.047], [6.355, 6.186, 10.009], [5.508, 2.968, 6.218], [9.464, 4.562, 12.168], [10.183, 0.298, 5.751], [0.75, 9.684, 6.314], [4.953, 0.424, 5.683], [7.674, 7.117, 9.685], [9.308, 1.839, 7.699], [2.366, 4.49, 11.3], [10.175, 0.028, 10.353], [3.81, 3.822, 11.362], [0.666, 5.363, 5.242], [6.073, 1.426, 6.365], [3.725, 6.947, 6.548], [9.153, 5.271, 6.516], [5.13, 4.514, 8.356], [2.099, 4.945, 9.751], [10.164, 3.349, 11.429], [10.303, 4.247, 6.058], [4.221, 5.457, 6.09], [9.874, 3.257, 9.844], [0.968, 0.077, 9.304], [7.656, 0.519, 11.015], [6.316, 4.661, 9.458], [3.804, 10.355, 7.949], [9.69, 1.921, 12.168], [2.442, 7.147, 5.612], [4.506, 8.368, 6.31], [0.769, 9.697, 7.947], [0.193, 8.203, 5.848], [6.663, 9.714, 10.936], [3.891, 8.144, 11.187], [7.91, 7.113, 8.011], [4.909, 0.551, 8.899], [2.333, 5.581, 12.502], [7.689, 4.542, 8.582], [4.301, 1.907, 9.555], [3.37, 6.848, 8.144], [1.808, 8.794, 12.437], [8.831, 6.58, 10.685], [9.172, 0.445, 11.546], [0.932, 6.623, 23.319], [0.923, 2.621, 21.751], [0.931, 5.146, 21.935], [4.429, 1.369, 23.332], [2.806, 9.079, 20.154], [2.71, 2.685, 15.879], [2.681, 5.472, 23.752], [1.01, 8.363, 19.51], [0.72, 2.54, 15.522], [4.883, 5.627, 18.885], [6.179, 4.032, 22.225], [6.181, 0.221, 23.758], [0.928, 1.366, 23.331], [7.927, 10.4, 21.937], [10.3, 6.779, 18.812], [9.751, 9.197, 20.172], [7.702, 3.333, 17.792], [7.558, 6.119, 13.085], [4.184, 9.737, 16.084], [5.402, 10.496, 18.833], [7.93, 6.622, 23.322], [4.426, 7.87, 21.744], [0.929, 10.401, 21.93], [9.726, 3.494, 16.769], [2.678, 2.663, 23.706], [7.925, 2.622, 21.746], [4.268, 1.512, 19.171], [9.201, 7.209, 16.892], [6.182, 7.912, 23.699], [7.929, 1.371, 23.33], [4.43, 10.397, 21.943], [2.679, 4.03, 22.23], [1.041, 9.616, 18.019], [7.571, 6.837, 18.603], [6.371, 3.748, 19.891], [7.968, 7.884, 15.263], [6.179, 9.284, 22.227], [9.678, 9.287, 22.216], [7.347, 9.506, 14.264], [10.052, 10.419, 17.103], [7.17, 0.811, 19.254], [4.43, 6.617, 23.327], [2.673, 7.915, 23.697], [9.672, 2.666, 23.708], [7.925, 7.872, 21.737], [0.834, 5.094, 19.402], [2.556, 4.063, 20.099], [9.68, 5.477, 23.749], [4.429, 5.146, 21.936], [3.042, 0.823, 16.408], [9.68, 7.917, 23.687], [4.304, 3.415, 19.484], [4.426, 2.618, 21.746], [2.678, 9.283, 22.222], [8.261, 0.385, 15.572], [3.827, 10.32, 13.913], [9.66, 3.964, 20.008], [6.014, 8.959, 20.04], [6.779, 5.188, 18.06], [9.681, 0.222, 23.747], [6.18, 5.471, 23.75], [0.286, 7.551, 15.937], [4.674, 6.274, 13.59], [8.154, 2.486, 19.57], [2.675, 0.22, 23.75], [4.291, 8.784, 17.862], [7.929, 5.149, 21.934], [0.932, 7.871, 21.733], [6.176, 2.663, 23.701], [9.678, 4.034, 22.231], [3.728, 3.651, 17.446], [8.669, 5.281, 16.706], [0.25, 10.262, 15.211], [9.859, 1.31, 14.34], [2.894, 4.776, 15.055], [4.058, 2.401, 14.422], [0.678, 8.254, 14.07], [8.735, 9.06, 17.717], [3.608, 5.792, 17.005], [2.651, 7.401, 14.457], [6.194, 0.845, 14.128], [4.101, 8.412, 13.073], [5.777, 5.557, 16.341], [5.507, 8.569, 14.866], [5.728, 0.198, 16.842], [2.315, 6.659, 19.266], [6.428, 6.533, 14.595], [6.831, 2.017, 15.858], [9.637, 1.767, 17.961], [4.123, 7.627, 19.689], [0.892, 4.334, 17.612], [7.996, 8.478, 19.611]]}, "structure_after_r2SCAN": {"cell_angstrom": [10.5, 10.5, 29.0], "elements": "O Si O O O Si Si Si Si O O Si O O Si O O Si O O O Si O O O O O Si Si Si O O O O O Si O Si O Si O O O Si Si O O O Si Si O O Si O Si O O O O O O Si O O Si O O O O O O Si Hf O O Hf O Hf O Hf O O Hf O Hf O O O O O Hf Hf Hf O O Hf O O O Hf O Hf O Hf O O O O Hf Hf Hf Hf O Hf O O O Hf O O O O O Hf O Hf O O O O Hf O O O O Hf O O O O O Hf O O O Sc O O Sc O Bi O O Sc O O O O Sc Bi O Sc O Sc", "tags": "00010110100001111010110111100011010001011100000110011110100001100101011122221121112222111111222122112222111122111222211221212211111221112122221111111111111111111111", "positions_angstrom": [[9.705, 2.914, 5.324], [5.353, 4.503, 6.735], [2.316, 9.972, 5.849], [6.219, 3.486, 10.537], [0.91, 6.389, 7.664], [9.101, 6.174, 12.161], [4.87, 1.162, 13.494], [0.956, 6.766, 6.065], [3.278, 5.928, 13.792], [6.154, 0.969, 7.93], [7.594, 1.298, 5.762], [10.492, 2.656, 8.474], [0.578, 3.699, 7.379], [7.532, 8.652, 10.02], [4.833, 2.684, 10.824], [1.63, 7.428, 9.975], [2.263, 9.993, 10.093], [9.18, 1.547, 6.101], [5.4, 10.111, 10.076], [6.654, 5.392, 6.355], [1.305, 3.366, 11.665], [2.453, 8.539, 10.838], [1.204, 1.643, 8.852], [9.142, 10.14, 12.884], [6.42, 9.176, 12.371], [4.975, 1.557, 11.955], [8.963, 2.826, 14.932], [7.882, 5.614, 7.361], [3.874, 9.891, 6.385], [2.011, 6.292, 8.85], [10.187, 7.09, 12.886], [6.4, 6.192, 10.026], [5.508, 2.968, 6.218], [9.536, 4.579, 12.14], [10.183, 0.298, 5.751], [0.75, 9.684, 6.314], [4.953, 0.424, 5.683], [7.72, 7.112, 9.664], [9.308, 1.839, 7.699], [2.403, 4.496, 11.277], [10.218, -0.005, 10.305], [3.838, 3.816, 11.34], [0.666, 5.363, 5.242], [6.073, 1.426, 6.365], [3.725, 6.947, 6.548], [9.153, 5.271, 6.516], [5.13, 4.514, 8.356], [2.099, 4.941, 9.738], [10.214, 3.362, 11.397], [10.303, 4.247, 6.058], [4.221, 5.457, 6.09], [9.893, 3.298, 9.824], [1.012, 0.073, 9.282], [7.694, 0.548, 10.928], [6.323, 4.677, 9.453], [3.804, 10.355, 7.949], [9.731, 1.917, 12.078], [2.442, 7.147, 5.612], [4.506, 8.368, 6.31], [0.769, 9.697, 7.947], [0.193, 8.203, 5.848], [6.723, 9.728, 10.871], [3.989, 8.087, 11.036], [7.91, 7.113, 8.011], [4.909, 0.551, 8.899], [2.41, 5.624, 12.44], [7.689, 4.542, 8.582], [4.294, 1.915, 9.52], [3.37, 6.848, 8.144], [2.012, 8.828, 12.371], [8.945, 6.558, 10.561], [9.206, 0.447, 11.457], [1.329, 6.618, 23.057], [1.321, 2.616, 21.489], [1.329, 5.141, 21.673], [4.827, 1.364, 23.069], [3.187, 9.043, 19.896], [2.928, 2.674, 15.786], [3.079, 5.467, 23.489], [1.392, 8.305, 19.25], [0.946, 2.414, 15.338], [5.262, 5.596, 18.68], [6.577, 4.027, 21.963], [6.579, 0.216, 23.495], [1.326, 1.361, 23.068], [8.325, 10.394, 21.674], [10.657, 6.722, 18.6], [10.153, 9.198, 19.907], [8.061, 3.267, 17.58], [7.681, 6.208, 12.918], [4.32, 9.68, 15.925], [5.732, 10.453, 18.583], [8.328, 6.617, 23.059], [4.824, 7.865, 21.481], [1.327, 10.396, 21.667], [10.029, 3.436, 16.566], [3.076, 2.658, 23.443], [8.322, 2.617, 21.483], [4.636, 1.482, 18.947], [9.466, 7.168, 16.67], [6.58, 7.907, 23.437], [8.326, 1.366, 23.067], [4.828, 10.392, 21.68], [3.077, 4.025, 21.967], [1.434, 9.511, 17.714], [7.91, 6.819, 18.376], [6.764, 3.727, 19.656], [8.181, 7.863, 15.135], [6.577, 9.279, 21.965], [10.076, 9.282, 21.953], [7.519, 9.502, 14.18], [10.417, 10.376, 16.907], [7.506, 0.771, 18.963], [4.828, 6.612, 23.064], [3.071, 7.91, 23.434], [10.07, 2.661, 23.445], [8.323, 7.867, 21.474], [1.203, 5.036, 19.142], [2.938, 4.046, 19.85], [10.078, 5.472, 23.487], [4.826, 5.141, 21.674], [3.227, 0.81, 16.291], [10.078, 7.912, 23.424], [4.69, 3.375, 19.28], [4.824, 2.613, 21.484], [3.076, 9.278, 21.959], [8.486, 0.381, 15.447], [4.053, 10.303, 13.828], [10.034, 3.935, 19.744], [6.398, 8.938, 19.795], [7.153, 5.139, 17.866], [10.078, 0.217, 23.485], [6.578, 5.466, 23.487], [0.571, 7.436, 15.75], [4.834, 6.25, 13.431], [8.537, 2.408, 19.334], [3.073, 0.215, 23.488], [4.639, 8.72, 17.672], [8.327, 5.144, 21.672], [1.33, 7.866, 21.47], [6.574, 2.658, 23.438], [10.075, 4.029, 21.968], [4.082, 3.614, 17.265], [8.992, 5.226, 16.526], [0.456, 10.162, 14.978], [10.061, 1.269, 14.172], [3.076, 4.761, 14.917], [4.306, 2.393, 14.366], [0.876, 8.239, 13.942], [9.093, 9.038, 17.502], [3.959, 5.749, 16.835], [2.889, 7.432, 14.363], [6.436, 0.875, 13.94], [4.309, 8.395, 12.911], [6.118, 5.459, 16.15], [5.695, 8.515, 14.753], [5.914, 0.18, 16.578], [2.701, 6.611, 18.983], [6.585, 6.548, 14.45], [7.062, 2.032, 15.683], [9.997, 1.709, 17.79], [4.522, 7.584, 19.457], [1.271, 4.222, 17.364], [8.376, 8.464, 19.374]]}, "run_times": ["melt and quench of 2 cells with the learned potential PET-MAD, 64 runs (164 atoms): 3,296 to 5,388 s each on 4 vCPUs (AMD EPYC).", "r²SCAN relaxation, 126 runs (164 atoms): 92 to 1,962 s each on 16 vCPUs (AMD EPYC, Intel Xeon).", "HSE06 single point, 4 runs (164 atoms): 405 to 858 s each on 16 vCPUs (AMD EPYC, Intel Xeon)."]}